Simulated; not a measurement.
{"formula": "LaYMn2Si2", "space_group": "P4mm", "property": "plasma frequency and Fermi velocity", "method": {"name": "r²SCAN", "program": "The DFT code and BoltzTraP2 26.3.1", "known_error": "In our tests on 28 metals, its plasma frequencies missed the measured ones by 13% in the median and were mostly too high, most of all in the magnets Fe and FeSn, at 1.7 and 2.6 times the measured."}, "notes": ["BoltzTraP2 interpolated the bands from 540 irreducible k-points. The sums over the Fermi surface are at 300 K, without spin–orbit coupling. The plasma frequency is Drude's, unscreened. All electrons are taken to have one mean free path λ, which isn't calculated. Correlations that make electrons heavier are left out.", "These are the figures of the magnetic order that is given, and can change much with that order.", "The remaining notes are on the crystal's structure and ground state.", "r²SCAN can give a metal moments that are too large, or that the real one lacks, and can choose the wrong order.", "r²SCAN's large moments on Mn made several metals' volumes over 5% too large in our tests."], "values": {"plasma_frequency_eV": 1.44, "rms_fermi_velocity_1e5_m_per_s": 1.68, "resistivity_times_mean_free_path_1e-16_ohm_m2": 47.6, "lowest_plasma_frequency_eV": 1.08, "highest_plasma_frequency_eV": 1.59, "resistivity_times_mean_free_path_along_best_axis_1e-16_ohm_m2": 41.2, "resistivity_times_mean_free_path_along_worst_axis_1e-16_ohm_m2": 69.4}, "structure": {"cell": {"a": 4.111, "c": 7.377}, "sites": [["La", "1a", 0, 0, 0], ["Y", "1b", 0.5, 0.5, 0.3281], ["Mn", "2c", 0.5, 0, 0.654], ["Si", "1a", 0, 0, 0.4464], ["Si", "1b", 0.5, 0.5, 0.8578]], "relaxed_in": "r²SCAN", "starting_structure": "a calculated one from the Alexandria database"}, "ground_state": {"method": "r²SCAN", "program": "dft", "energy_above_hull_meV_per_atom": 18, "magnetic_order": "antiferromagnetic"}, "notes_on_the_results": {"notes": ["The plasma frequency is 1.59 eV in the ab plane and 1.08 along c, with a root mean square of 1.44. On their own k-mesh, these sums have 0.58 states per eV and atom at the Fermi level.", "The resistivity times λ is 41.2 × 10⁻¹⁶ Ω m² in the ab plane and 69.4 along c, with a harmonic mean of 47.6."]}, "run_times": {"this_property": ["r²SCAN single point with band energies, 7 runs (12 atoms, 392 k-points, spin-polarised): from 26 s (bands at 44 k-points) to 95 s (bands at 320 k-points) on 16 vCPUs (AMD EPYC), summing to 7.9 min.", "BoltzTraP2, band interpolation and Boltzmann transport, 4 runs (12 atoms, 14 bands): from 3 s (225 irreducible k-points) to 7 s (540 irreducible k-points) on 4 vCPUs (AMD EPYC), summing to 20 s.", "Together these used 2.1 vCPU-hours."]}}